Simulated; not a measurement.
{"formula": "Ba6Pt2P", "space_group": "C2/m", "property": "relaxed structure and formation energy", "method": {"name": "r²SCAN+rVV10", "program": "our DFT code", "known_error": "On layered crystals in our tests, it missed measured formation enthalpies by 0.08 eV per atom and volumes by 1.9% on average. Its competing phases and elements may have used any of our builds. Put on one zero, their energies agreed within 0.13 meV per atom in nine of ten, but about one magnetic run in fifty ended in another state."}, "notes": ["A learned potential took the relaxation's first steps, and DFT finished it. No distortion of lower symmetry was looked for, except any that an order of spins or orbitals brings, so the crystal may be unstable against one.", "The values with spin–orbit coupling rest on a further run, with no atom moved. All the others leave it out. In our tests on six compounds, our DFT code and VASP differed by 0.01 eV per atom on average in the coupling's effect on the formation energy.", "The hull is built from a list of measured and predicted phases of these elements, in the same method. Most of those were relaxed by a learned potential and then loosely by DFT, which in a few left the potential's cell as it was.", "In our tests the cohesive energies of 22 transition metals missed by 0.4 eV per atom on average, and a compound carries its elements' errors in proportion.", "The states at the Fermi level are averaged over about 0.1 eV.", "A label such as Ba1 counts that element's sites, in the structure's order.", "The formation energy is relative to bcc Ba, fcc Pt and black P (measured enthalpies usually start from red P or else from white P, which lies higher).", "Our list of phases has no other structure of this formula, so none was compared."], "values": {"formation_energy_eV_per_atom": -0.768, "energy_above_hull_meV_per_atom": 35, "cohesive_energy_eV_per_atom": 4.01, "band_gap_eV": 0.0, "states_at_fermi_level_per_eV_per_atom": 0.45, "unenhanced_sommerfeld_coefficient_mJ_per_K2_per_mol_of_atoms": 1.05, "density_g_per_cm3": 4.96, "volume_Å3_per_atom": 46.33, "magnetic_order": "none", "formation_energy_with_spin_orbit_eV_per_atom": -0.736, "band_gap_with_spin_orbit_eV": 0.0, "states_at_fermi_level_with_spin_orbit_per_eV_per_atom": 0.45, "dimensions_of_bonding": 2, "is_polar": false, "nearest_neighbours_Å": {"Ba–Pt": 3.1, "Ba–P": 3.15}, "neighbours": {"Ba1": "2 Pt at 3.14 Å and 1 P at 3.15 Å", "Ba2": "3 Pt (1 at 3.10 and 2 at 3.13 Å)", "Ba3": "1 Pt at 3.12 Å and 2 P at 3.16 Å", "Pt": "6 Ba at 3.10 to 3.14 Å [octahedron, angles 86 to 95°]", "P": "6 Ba (2 at 3.15 and 4 at 3.16 Å) [PBa₆ octahedron, angles 85 to 95°]"}, "lowest_mixture_of_other_formulas": [{"formula": "Ba2Pt", "space_group": "R-3m", "share_of_atoms": 0.556, "formation_energy_eV_per_atom": -0.668, "structure_is_from": "Alexandria"}, {"formula": "Ba5P3", "space_group": "P6_3/mcm", "share_of_atoms": 0.296, "formation_energy_eV_per_atom": -1.191, "structure_is_by_analogy": true}, {"formula": "Ba3Pt", "space_group": "R-3", "share_of_atoms": 0.148, "formation_energy_eV_per_atom": -0.534, "structure_is_from": "our own calculations"}], "energy_above_that_mixture_meV_per_atom": 35}, "structure": {"cell": {"a": 19.955, "b": 4.58, "c": 9.402, "beta": 103.93}, "sites": [["Ba", "4i", 0.1623, 0, 0.1072], ["Ba", "4i", 0.1733, 0, 0.5668], ["Ba", "4i", 0.494, 0, 0.7658], ["Pt", "4i", 0.3332, 0, 0.6624], ["P", "2a", 0, 0, 0]], "relaxed_in": "r²SCAN+rVV10", "before_relaxation": {"source": "a calculated one from the Alexandria database", "space_group": "C2/m", "cell": {"a": 20.129, "b": 4.655, "c": 9.44, "beta": 102.97}, "sites": [["Ba", "4i", 0.1618, 0, 0.1048], ["Ba", "4i", 0.173, 0, 0.5674], ["Ba", "4i", 0.4938, 0, 0.7663], ["Pt", "4i", 0.3336, 0, 0.6644], ["P", "2a", 0, 0, 0]]}}, "notes_on_the_results": {"notes": ["The strongest bonds, judged by their lengths, form layers, and the shortest contact between those is Ba–Ba at 4.98 Å.", "The relaxed crystal is itself among the listed phases, one from Alexandria.", "The relaxation ended with a net 0.27 μB in its cell of 9 atoms, which counts as only a trace, so the final run had no spin."]}, "run_times": {"relaxation_and_ground_state": ["The learned potential PET-MAD, first guess at the structure, which DFT may not use (9 atoms): 14 s on 4 vCPUs (Intel Xeon).", "Our DFT code, r²SCAN+rVV10 single point, 2 runs (9 atoms): 15 s (96 k-points, light settings) and 35 s (25 k-points, spin-polarised) on 4 vCPUs (AMD EPYC).", "Our DFT code, r²SCAN+rVV10 single point (9 atoms, 96 k-points, spin-polarised, light settings): 15 s on 16 vCPUs (AMD EPYC).", "Our DFT code, r²SCAN+rVV10 relaxation, 2 runs (9 atoms): 24 s (240 k-points, 5 steps) and 82 s (96 k-points, spin-polarised, 6 steps) on 16 vCPUs (AMD EPYC).", "Our DFT code, r²SCAN+rVV10 single point with band energies (9 atoms, 120 k-points, bands at 178 k-points): 20 s on 16 vCPUs (AMD EPYC).", "Our DFT code, r²SCAN+rVV10 single point with density of states (9 atoms, 60 k-points, 480-point k-mesh for the density of states): 14 s on 16 vCPUs (AMD EPYC).", "Our DFT code, r²SCAN+rVV10+SOC single point with density of states (9 atoms, 60 k-points, 480-point k-mesh for the density of states): 37 s on 16 vCPUs (AMD EPYC).", "Together these used 55 vCPU-minutes."]}}